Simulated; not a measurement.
{"material": "amorphous Al₀.₈Ti₀.₂O₁.₆ on monolayer MoSe₂", "family": "amorphous insulators on monolayer channels", "design": {"channel": "MoSe2", "host": "Al", "guest": "Ti", "share": 0.2, "nitrogen": 0}, "what": "one periodic stack of amorphous Al₀.₈Ti₀.₂O₁.₆ and monolayer MoSe₂, with two interfaces", "formula": "Al44Mo12Ti11H8O92Se24", "method": "A stack is periodic, with one perfect trigonal prismatic sheet of 12 formula units between the two faces of a film of the insulator. The film was melted and quenched alone by the learned potential PET-MAD, with every mass set to 25 u, and four hydrogens on each face, which extra anions balance (two H₂O in an oxide). Restraints kept it within 21 Å, the anions apart, and each hydrogen on an anion near its face. That potential, with D3's dispersion, laid the sheet on the film and set the stack's height. Then r²SCAN+rVV10 relaxed its atoms for up to about eight steps at Γ, and r²SCAN at one other k-point lined up the sheet and the film's middle by the potentials at their atoms. The insulator's edges are medians over 6 cells of the glass alone, which PET-MAD quenched and r²SCAN relaxed. They are from PBE0 with 1/ε∞ of exact exchange, in one snapshot of PET-MAD's zero-point and 300 K vibrations. The sheet is cut from the 2H crystal, as r²SCAN+rVV10 relaxes that. Its edges are the free sheet's in HSE06, each moved as spin–orbit coupling moves r²SCAN's. The code is our DFT code, but for the crystal, the spin–orbit shifts and the glass's ε∞, which are VASP's.", "check_against_measurements": {"summary": "This method failed its check, against 20 barriers for holes by photoemission on MoS₂ and WS₂ of one or more layers. A change of insulator was 1.31 eV off (root mean square), where 0.5 was allowed and predicting no change gives 1.28. The values were 1.0 eV off, and the worst, one each of TiO₂ and ZnO, 2.5 eV. Three changes of channel on silica were 0.95 eV off, against 0.57. Six conduction edges by internal photoemission were from 0.4 eV too low to 1.4 eV too high. These figures are from before hydrogen was tethered to the anions in the melt. The channel's gap, which the barrier for electrons subtracts, is unchecked, as are the density, the permittivity and the bonds.", "properties": {}}, "caveats": ["The barriers rest on the dipoles of the film's faces, which the potential and the assumed amount of hydrogen set, and the standard errors leave that out. The potential feels no long-range field, and nothing keeps a film unpolarised. So a stack's barriers are for the film's middle, between faces whose own can differ by 2 eV. An insulator that is grown on a sheet may meet it quite differently, and its screening of the sheet's gap isn't included.", "A stack has a gap if r²SCAN gives it over 0.3 eV at its one k-point. The others are averaged in, and the mean is unsound if they are the majority.", "By our own rule, a cell is partly crystallised if its cations' strongest Bragg peak is over half a perfect crystal's. Glassy ones have 0.15 to 0.4 of it, and some lie between.", "The hybrid's gaps of these glasses can miss those of real films by about 2 eV either way. Silica's is 9.9 eV against a measured 8.9 (Afanas'ev and Stesmans, 2000).", "The quick quench leaves defects in some films, such as molecules of water, or silicon with under four anions."], "this_stack": {"electron_barrier_ev": 1.035, "hole_barrier_ev": 3.477, "r2scan_gap_at_one_k_point_ev": 1.1}, "mean_of_all_stacks": {"electron_barrier_ev": 1.258, "hole_barrier_ev": 3.256, "percent_with_a_gap": 100.0}, "partly_crystallised": false, "strongest_bragg_peak_of_the_cations": 0.242, "closest_pair_across_without_hydrogen": {"atoms": "Se–O", "angstrom": 2.8}, "hydrogens_on_no_anion": 0, "oxygens_with_two_or_more_hydrogens": 0, "quench_ps": 13.8, "structure_from_learned_potential": {"lattice_angstrom": [[11.46, 0.0, 0.0], [-5.73, 9.924, 0.0], [0.0, 0.0, 26.478]], "sites_fractional": [["Mo", 0.1768, 0.6677, 0.0518], ["Se", 0.8445, 0.3359, 0.989], ["Se", 0.8432, 0.3341, 0.1143], ["Mo", 0.3434, 0.001, 0.0518], ["Se", 0.0089, 0.6665, 0.9899], ["Se", 0.0097, 0.6684, 0.1142], ["Mo", 0.1767, 0.1683, 0.0519], ["Se", 0.8442, 0.835, 0.9887], ["Se", 0.8435, 0.8355, 0.1137], ["Mo", 0.3433, 0.5009, 0.0514], ["Se", 0.0106, 0.1684, 0.9891], ["Se", 0.0096, 0.168, 0.114], ["Mo", 0.5111, 0.835, 0.0518], ["Se", 0.1765, 0.5017, 0.9889], ["Se", 0.1774, 0.5012, 0.114], ["Mo", 0.509, 0.335, 0.0514], ["Se", 0.177, 0.0018, 0.9894], ["Se", 0.1773, 0.002, 0.1144], ["Mo", 0.6766, 0.669, 0.0513], ["Se", 0.3425, 0.3341, 0.9888], ["Se", 0.3433, 0.3345, 0.1143], ["Mo", 0.8435, 0.0016, 0.0513], ["Se", 0.5098, 0.6684, 0.989], ["Se", 0.5097, 0.6676, 0.114], ["Mo", 0.6789, 0.1679, 0.0513], ["Se", 0.344, 0.8344, 0.9897], ["Se", 0.344, 0.835, 0.1143], ["Mo", 0.8425, 0.5005, 0.052], ["Se", 0.5112, 0.1689, 0.9902], ["Se", 0.5118, 0.1682, 0.1128], ["Mo", 0.0102, 0.8351, 0.0515], ["Se", 0.6772, 0.5019, 0.9889], ["Se", 0.6741, 0.5014, 0.1135], ["Mo", 0.0102, 0.3347, 0.0516], ["Se", 0.6768, 0.0006, 0.9888], ["Se", 0.6772, 0.0014, 0.1141], ["O", 0.2084, 0.1686, 0.7545], ["O", 0.4561, 0.1407, 0.7708], ["O", 0.5409, 0.3613, 0.6846], ["Al", 0.281, 0.2945, 0.5877], ["O", 0.7842, 0.5337, 0.225], ["Al", 0.6759, 0.3053, 0.5454], ["O", 0.2133, 0.8996, 0.8111], ["O", 0.1357, 0.8663, 0.5569], ["O", 0.5184, 0.4525, 0.2459], ["O", 0.994, 0.1102, 0.6779], ["Al", 0.9698, 0.2571, 0.6826], ["O", 0.4312, 0.0623, 0.8771], ["O", 0.1766, 0.8744, 0.4596], ["O", 0.7349, 0.7258, 0.4189], ["Al", 0.8146, 0.906, 0.4364], ["O", 0.9364, 0.6787, 0.8316], ["O", 0.7282, 0.8842, 0.4988], ["Al", 0.3086, 0.8963, 0.8667], ["O", 0.2149, 0.6393, 0.766], ["O", 0.9841, 0.9262, 0.4488], ["O", 0.2352, 0.3773, 0.2986], ["Al", 0.0435, 0.6631, 0.3525], ["Al", 0.6791, 0.1943, 0.6589], ["Al", 0.4877, 0.0224, 0.5661], ["Ti", 0.7268, 0.5839, 0.4707], ["Al", 0.3555, 0.0182, 0.4692], ["O", 0.2119, 0.9734, 0.7211], ["O", 0.1665, 0.8152, 0.9024], ["Al", 0.0661, 0.9585, 0.5842], ["O", 0.2174, 0.7941, 0.3541], ["Al", 0.9371, 0.7374, 0.6638], ["O", 0.6174, 0.173, 0.5949], ["O", 0.0284, 0.3882, 0.6393], ["Al", 0.6168, 0.1725, 0.3369], ["O", 0.5056, 0.6959, 0.7801], ["O", 0.4755, 0.7594, 0.6621], ["O", 0.7586, 0.5185, 0.407], ["O", 0.6533, 0.6301, 0.5336], ["Al", 0.1821, 0.3398, 0.3597], ["O", 0.4295, 0.1728, 0.2136], ["O", 0.015, 0.2799, 0.3804], ["O", 0.4738, 0.4743, 0.4492], ["Al", 0.6136, 0.7392, 0.6643], ["Al", 0.7985, 0.4745, 0.2881], ["O", 0.4088, 0.9084, 0.4427], ["O", 0.4264, 0.455, 0.6123], ["O", 0.7653, 0.6435, 0.6521], ["Ti", 0.1768, 0.4543, 0.7566], ["Ti", 0.4568, 0.7835, 0.4892], ["O", 0.5606, 0.9455, 0.5274], ["O", 0.2616, 0.6821, 0.4822], ["O", 0.3616, 0.1496, 0.4344], ["O", 0.603, 0.2482, 0.3909], ["Al", 0.0286, 0.9407, 0.3823], ["O", 0.98, 0.7245, 0.7282], ["Al", 0.2978, 0.3061, 0.799], ["Ti", 0.9574, 0.4782, 0.6123], ["Al", 0.5765, 0.5814, 0.7653], ["O", 0.4094, 0.6395, 0.5333], ["Al", 0.0736, 0.2169, 0.5277], ["O", 0.6676, 0.4002, 0.4893], ["O", 0.185, 0.3687, 0.5627], ["O", 0.2886, 0.2869, 0.3884], ["O", 0.9643, 0.7654, 0.3628], ["O", 0.9035, 0.168, 0.5232], ["Al", 0.7854, 0.6551, 0.3697], ["Al", 0.27, 0.9431, 0.3192], ["O", 0.0336, 0.9167, 0.649], ["O", 0.7314, 0.8582, 0.6132], ["O", 0.3851, 0.8771, 0.7427], ["Al", 0.8946, 0.3163, 0.5009], ["Al", 0.0561, 0.8223, 0.8589], ["Al", 0.7508, 0.8051, 0.5513], ["O", 0.4333, 0.0715, 0.332], ["O", 0.5376, 0.0342, 0.6788], ["O", 0.4148, 0.0851, 0.5266], ["O", 0.466, 0.4056, 0.78], ["O", 0.078, 0.5991, 0.4083], ["O", 0.6241, 0.9698, 0.7806], ["O", 0.1284, 0.1295, 0.5714], ["O", 0.3634, 0.8866, 0.6016], ["O", 0.8785, 0.3617, 0.4372], ["O", 0.5483, 0.5861, 0.6995], ["Al", 0.8168, 0.9948, 0.6593], ["O", 0.2779, 0.427, 0.7112], ["Al", 0.5452, 0.0501, 0.7469], ["Ti", 0.2325, 0.7688, 0.4282], ["O", 0.737, 0.5881, 0.3089], ["Al", 0.2783, 0.0636, 0.7817], ["O", 0.3996, 0.814, 0.8457], ["Al", 0.4127, 0.4254, 0.6782], ["O", 0.4888, 0.5628, 0.3417], ["O", 0.01, 0.9442, 0.8629], ["Al", 0.6767, 0.5999, 0.2483], ["Ti", 0.2228, 0.5377, 0.5336], ["O", 0.2214, 0.398, 0.8134], ["Al", 0.358, 0.1768, 0.3663], ["O", 0.6624, 0.3069, 0.2866], ["Al", 0.7223, 0.3557, 0.4311], ["O", 0.4964, 0.7343, 0.4302], ["O", 0.0786, 0.4185, 0.488], ["O", 0.7326, 0.8742, 0.7064], ["O", 0.23, 0.9137, 0.2559], ["O", 0.9034, 0.987, 0.3701], ["O", 0.8945, 0.6667, 0.4895], ["O", 0.2934, 0.1739, 0.8377], ["Al", 0.1806, 0.7695, 0.5996], ["O", 0.0011, 0.6608, 0.6236], ["O", 0.792, 0.3925, 0.6508], ["O", 0.78, 0.0464, 0.4333], ["Ti", 0.587, 0.3264, 0.7475], ["O", 0.7386, 0.1273, 0.3361], ["Ti", 0.4293, 0.5655, 0.4035], ["Al", 0.5284, 0.4721, 0.5584], ["O", 0.7092, 0.2004, 0.5001], ["Al", 0.8563, 0.1205, 0.3742], ["Al", 0.6879, 0.4674, 0.6451], ["O", 0.1633, 0.2225, 0.4744], ["O", 0.152, 0.6074, 0.5769], ["Ti", 0.1797, 0.795, 0.735], ["O", 0.2397, 0.4903, 0.3996], ["O", 0.6749, 0.2363, 0.7288], ["Al", 0.0558, 0.4337, 0.4198], ["Al", 0.4109, 0.8643, 0.6654], ["O", 0.2171, 0.7711, 0.6718], ["Al", 0.6693, 0.8475, 0.7687], ["Al", 0.0219, 0.8358, 0.4972], ["O", 0.6317, 0.4126, 0.5836], ["O", 0.0079, 0.3314, 0.7412], ["Al", 0.7296, 0.0504, 0.4974], ["O", 0.8029, 0.142, 0.6603], ["Al", 0.4028, 0.4268, 0.2986], ["O", 0.7361, 0.733, 0.7826], ["Al", 0.388, 0.7514, 0.7814], ["Al", 0.5097, 0.2889, 0.2599], ["O", 0.1908, 0.0231, 0.3536], ["O", 0.2753, 0.2278, 0.6533], ["Ti", 0.3347, 0.2884, 0.4602], ["O", 0.9246, 0.871, 0.5468], ["O", 0.3884, 0.3267, 0.5321], ["O", 0.7111, 0.5041, 0.7628], ["O", 0.9548, 0.5354, 0.3114], ["O", 0.8674, 0.4008, 0.5532], ["Al", 0.8502, 0.6652, 0.7784], ["O", 0.6998, 0.7466, 0.224], ["Ti", 0.15, 0.0917, 0.6909], ["O", 0.4172, 0.2828, 0.3131], ["H", 0.8474, 0.5632, 0.1976], ["H", 0.154, 0.917, 0.2425], ["H", 0.7216, 0.824, 0.2444], ["H", 0.3701, 0.0797, 0.2233], ["H", 0.0776, 0.0338, 0.8722], ["H", 0.4783, 0.092, 0.9087], ["H", 0.3582, 0.1716, 0.8612], ["H", 0.4953, 0.8784, 0.8494]]}, "structure_after_r2scan": {"lattice_angstrom": [[11.46, 0.0, 0.0], [-5.73, 9.924, 0.0], [0.0, 0.0, 26.478]], "sites_fractional": [["Mo", 0.1933, 0.6891, 0.051], ["Se", 0.8617, 0.3576, 0.9882], ["Se", 0.8605, 0.355, 0.1142], ["Mo", 0.3607, 0.0232, 0.0509], ["Se", 0.024, 0.6863, 0.9892], ["Se", 0.0273, 0.6899, 0.1142], ["Mo", 0.1943, 0.1899, 0.0512], ["Se", 0.8616, 0.8564, 0.9875], ["Se", 0.8609, 0.8569, 0.1134], ["Mo", 0.3603, 0.5228, 0.0505], ["Se", 0.0282, 0.1903, 0.9881], ["Se", 0.027, 0.1893, 0.1136], ["Mo", 0.5273, 0.8564, 0.0507], ["Se", 0.1935, 0.5232, 0.9879], ["Se", 0.1946, 0.5231, 0.1137], ["Mo", 0.5262, 0.3564, 0.0506], ["Se", 0.1938, 0.0237, 0.9884], ["Se", 0.1945, 0.023, 0.1139], ["Mo", 0.694, 0.6911, 0.0505], ["Se", 0.3597, 0.3556, 0.9878], ["Se", 0.3604, 0.3565, 0.1139], ["Mo", 0.861, 0.0227, 0.0504], ["Se", 0.5269, 0.6899, 0.9877], ["Se", 0.5266, 0.6897, 0.1133], ["Mo", 0.6957, 0.1897, 0.0505], ["Se", 0.3602, 0.8558, 0.9884], ["Se", 0.3609, 0.8567, 0.1137], ["Mo", 0.8593, 0.5218, 0.0519], ["Se", 0.5288, 0.1907, 0.9888], ["Se", 0.5296, 0.1903, 0.1127], ["Mo", 0.0274, 0.8562, 0.0508], ["Se", 0.6943, 0.5234, 0.9883], ["Se", 0.6907, 0.5236, 0.113], ["Mo", 0.0278, 0.3569, 0.051], ["Se", 0.6942, 0.0225, 0.9876], ["Se", 0.6944, 0.0225, 0.1134], ["O", 0.2066, 0.1687, 0.7542], ["O", 0.4507, 0.1379, 0.7696], ["O", 0.5387, 0.3574, 0.6849], ["Al", 0.2789, 0.2901, 0.5882], ["O", 0.7867, 0.531, 0.2271], ["Al", 0.6722, 0.3001, 0.5454], ["O", 0.2139, 0.8956, 0.8103], ["O", 0.1329, 0.8626, 0.5574], ["O", 0.5137, 0.4459, 0.2461], ["O", 0.992, 0.1071, 0.6793], ["Al", 0.9698, 0.2553, 0.6834], ["O", 0.4328, 0.0627, 0.8764], ["O", 0.1758, 0.8725, 0.4603], ["O", 0.7315, 0.7198, 0.42], ["Al", 0.8114, 0.9013, 0.4369], ["O", 0.9387, 0.6754, 0.8302], ["O", 0.7266, 0.8798, 0.4995], ["Al", 0.3058, 0.8977, 0.8688], ["O", 0.221, 0.6458, 0.7659], ["O", 0.9801, 0.9203, 0.4489], ["O", 0.2316, 0.3756, 0.2991], ["Al", 0.0363, 0.6554, 0.3544], ["Al", 0.6772, 0.1906, 0.659], ["Al", 0.4852, 0.0179, 0.5662], ["Ti", 0.728, 0.582, 0.4713], ["Al", 0.3554, 0.0161, 0.4686], ["O", 0.2055, 0.9699, 0.7214], ["O", 0.1607, 0.8304, 0.9028], ["Al", 0.0627, 0.9546, 0.5847], ["O", 0.2099, 0.7875, 0.355], ["Al", 0.9343, 0.7334, 0.6637], ["O", 0.6157, 0.1682, 0.5949], ["O", 0.0262, 0.384, 0.639], ["Al", 0.6097, 0.1641, 0.3374], ["O", 0.5025, 0.69, 0.7813], ["O", 0.47, 0.7568, 0.6636], ["O", 0.7543, 0.5135, 0.4074], ["O", 0.6527, 0.6257, 0.5337], ["Al", 0.1759, 0.3346, 0.3597], ["O", 0.4229, 0.1638, 0.2142], ["O", 0.0089, 0.2743, 0.3808], ["O", 0.4661, 0.468, 0.4502], ["Al", 0.608, 0.7373, 0.6652], ["Al", 0.7921, 0.4654, 0.2892], ["O", 0.4056, 0.9037, 0.4423], ["O", 0.4255, 0.452, 0.6121], ["O", 0.763, 0.638, 0.6519], ["Ti", 0.1799, 0.4583, 0.7565], ["Ti", 0.4515, 0.776, 0.4895], ["O", 0.5565, 0.9388, 0.5277], ["O", 0.2582, 0.678, 0.4835], ["O", 0.3581, 0.1455, 0.4336], ["O", 0.6023, 0.2408, 0.3919], ["Al", 0.0221, 0.9336, 0.3822], ["O", 0.9773, 0.7195, 0.7278], ["Al", 0.2953, 0.3038, 0.7994], ["Ti", 0.9542, 0.4736, 0.6125], ["Al", 0.5725, 0.5769, 0.7654], ["O", 0.4054, 0.6304, 0.5328], ["Al", 0.0704, 0.2136, 0.5286], ["O", 0.665, 0.3965, 0.4895], ["O", 0.1825, 0.3642, 0.564], ["O", 0.2817, 0.2812, 0.3887], ["O", 0.9575, 0.7581, 0.3635], ["O", 0.8995, 0.1627, 0.5247], ["Al", 0.778, 0.6484, 0.3695], ["Al", 0.2639, 0.9359, 0.3191], ["O", 0.0289, 0.9124, 0.6492], ["O", 0.7278, 0.8546, 0.6141], ["O", 0.3794, 0.8789, 0.7417], ["Al", 0.8908, 0.3104, 0.5018], ["Al", 0.0538, 0.8247, 0.8556], ["Al", 0.7483, 0.8008, 0.5522], ["O", 0.4259, 0.0653, 0.3331], ["O", 0.5336, 0.0319, 0.6783], ["O", 0.4147, 0.0822, 0.5262], ["O", 0.4638, 0.4018, 0.7799], ["O", 0.0752, 0.5947, 0.4102], ["O", 0.6028, 0.9503, 0.7799], ["O", 0.1258, 0.1253, 0.5719], ["O", 0.3597, 0.883, 0.6017], ["O", 0.8759, 0.3589, 0.4385], ["O", 0.5463, 0.5834, 0.6995], ["Al", 0.8155, 0.9915, 0.6604], ["O", 0.2777, 0.4272, 0.711], ["Al", 0.5385, 0.048, 0.7463], ["Ti", 0.2297, 0.7653, 0.4286], ["O", 0.7316, 0.5804, 0.309], ["Al", 0.2729, 0.0602, 0.7817], ["O", 0.3865, 0.8041, 0.8484], ["Al", 0.4106, 0.4218, 0.678], ["O", 0.4849, 0.5552, 0.3429], ["O", 0.0051, 0.9444, 0.8473], ["Al", 0.6733, 0.5921, 0.2476], ["Ti", 0.2192, 0.5321, 0.5344], ["O", 0.2216, 0.3989, 0.8126], ["Al", 0.3482, 0.1694, 0.3657], ["O", 0.6547, 0.2984, 0.2872], ["Al", 0.7194, 0.3513, 0.4315], ["O", 0.4928, 0.7283, 0.4308], ["O", 0.0756, 0.4113, 0.4889], ["O", 0.7287, 0.8716, 0.7073], ["O", 0.2304, 0.9092, 0.2558], ["O", 0.8972, 0.9801, 0.3705], ["O", 0.8956, 0.6628, 0.4897], ["O", 0.2902, 0.1711, 0.8375], ["Al", 0.1768, 0.7648, 0.6], ["O", 0.9976, 0.6561, 0.6235], ["O", 0.7886, 0.387, 0.6512], ["O", 0.7766, 0.0416, 0.434], ["Ti", 0.584, 0.3228, 0.7479], ["O", 0.7309, 0.1173, 0.3363], ["Ti", 0.4225, 0.5582, 0.404], ["Al", 0.5258, 0.4671, 0.5579], ["O", 0.706, 0.1949, 0.5007], ["Al", 0.8502, 0.1136, 0.3744], ["Al", 0.6852, 0.4628, 0.645], ["O", 0.158, 0.2169, 0.475], ["O", 0.1497, 0.6031, 0.5776], ["Ti", 0.1762, 0.7875, 0.7367], ["O", 0.2337, 0.4847, 0.4001], ["O", 0.6715, 0.2309, 0.7297], ["Al", 0.0514, 0.4282, 0.4208], ["Al", 0.4047, 0.8617, 0.6661], ["O", 0.2124, 0.7678, 0.6722], ["Al", 0.6664, 0.84, 0.7697], ["Al", 0.0208, 0.8332, 0.4975], ["O", 0.628, 0.4067, 0.5837], ["O", 0.0099, 0.3355, 0.7411], ["Al", 0.7258, 0.0445, 0.498], ["O", 0.8016, 0.1391, 0.6618], ["Al", 0.3986, 0.4221, 0.2984], ["O", 0.7336, 0.7271, 0.7827], ["Al", 0.3999, 0.7651, 0.7823], ["Al", 0.5023, 0.2809, 0.2599], ["O", 0.1833, 0.0156, 0.3534], ["O", 0.2746, 0.2257, 0.6536], ["Ti", 0.3292, 0.2826, 0.4605], ["O", 0.9218, 0.8663, 0.5471], ["O", 0.3848, 0.3207, 0.5322], ["O", 0.7096, 0.4994, 0.7624], ["O", 0.9459, 0.5235, 0.3152], ["O", 0.864, 0.3968, 0.5533], ["Al", 0.8482, 0.6605, 0.7781], ["O", 0.6904, 0.7359, 0.2237], ["Ti", 0.1483, 0.0879, 0.6916], ["O", 0.4102, 0.2768, 0.3131], ["H", 0.81, 0.5166, 0.1938], ["H", 0.1454, 0.8721, 0.239], ["H", 0.7345, 0.8242, 0.2381], ["H", 0.3571, 0.0717, 0.2231], ["H", 0.0534, 0.0294, 0.8644], ["H", 0.4819, 0.0979, 0.9075], ["H", 0.3545, 0.1694, 0.8614], ["H", 0.475, 0.8431, 0.8636]]}, "definitions": "The barrier for holes is the channel's valence edge less the insulator's, and that for electrons is the insulator's conduction edge less the channel's. By our own rule, the glass's valence edge passes over one filled level for every 20 anions, which in oxides usually puts it 0.2 to 0.7 eV under the highest, and with nitrogen can put it further. Its conduction edge passes over up to as many empty levels that are spread over fewer than ten atoms.", "run_times": ["r²SCAN and HSE06 on the channel in our DFT code, 2 runs (3 to 12 atoms): 10 to 58 s each on 16 vCPUs (AMD EPYC).", "melt, quench and vibrations of the glass with PET-MAD, 6 runs (117 atoms): 1,139 to 1,204 s each on 4 vCPUs (Intel Xeon).", "r²SCAN relaxation of the glass in our DFT code, 6 runs (117 atoms): 172 to 680 s each on 16 vCPUs (AMD EPYC, Intel Xeon).", "levels of the glass in our DFT code, once with HSE06 and twice with dielectric-dependent PBE0, 6 runs (117 atoms): 210 to 465 s each on 16 vCPUs (AMD EPYC).", "melt and quench of the film with PET-MAD, 16 runs (155 atoms): 1,010 to 2,825 s each on 4 vCPUs (AMD EPYC, Intel Xeon).", "relaxation of the sheet on the film with PET-MAD and D3, 16 runs (191 atoms): 685 to 983 s each on 4 vCPUs (AMD EPYC).", "r²SCAN+rVV10 relaxation of the stack in our DFT code, 16 runs (191 atoms): 87 to 249 s each on 16 vCPUs (AMD EPYC, Intel Xeon)."]}